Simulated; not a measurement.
{"formula": "Bi2Cr3O8", "space_group": "P6_3mc", "property": "vacancy", "of": {"defect": "O vacancy", "site": ["O", "6c", 0.4887, 0.5113, 0.5858], "charge": 0}, "method": {"name": "r²SCAN+U (U = 1 eV on Cr) supercell, relaxed in a fixed cell", "program": "dft", "known_error": ""}, "notes": ["It is in a ferromagnetic supercell of 78 atoms that repeats every 10.3 Å.", "The crystal is a metal, so the vacancy's electrons weren't started on chosen atoms, where a U might hold them.", "With a U, the energy of elemental O has a shift that is fitted to measured formation enthalpies.", "In the compound the chemical potential of O is at most its element's, and wherever it is lower, the vacancy costs less by as much.", "An element's sites are numbered in the order in which the structure lists them.", "The values leave out spin–orbit coupling.", "The remaining notes are on the crystal's structure and ground state.", "r²SCAN+U can choose the wrong magnetic order, or give one to a crystal that really has none."], "caution": "The crystal's structure or ground state is in some doubt; see the notes after the results.", "structure": {"cell": {"a": 5.926, "c": 11.768}, "sites": [["Bi", "2b", "1/3", "2/3", 0], ["Bi", "2b", "1/3", "2/3", 0.3594], ["Cr", "6c", 0.1656, 0.8344, 0.678], ["O", "2a", 0, 0, 0.0985], ["O", "2b", "1/3", "2/3", 0.7571], ["O", "6c", 0.1579, 0.8421, 0.2672], ["O", "6c", 0.4887, 0.5113, 0.5858]], "relaxed_in": "r²SCAN+U (U = 1 eV on Cr)", "starting_structure": "a calculated one from the Alexandria database"}, "values": {"formation_energy_with_its_atom_put_in_its_element_eV": 2.53, "the_same_with_no_atom_moved_eV": 3.76, "element_as": "O₂'s fitted energy", "change_of_net_moment_muB": 2.0}, "ground_state": {"method": "r²SCAN+U", "program": "dft", "energy_above_hull_meV_per_atom": 91, "magnetic_order": "ferromagnetic", "kind_of_order_is_decided_in_this_method": false}, "notes_on_the_results": {"notes": ["Of the sites that DFT relaxed, the cheapest is O4.", "Relaxing moves the nearest atoms: 2 Cr by 0.24 Å outwards; 1 Bi by 0.20 Å inwards. The distances that shorten by 0.4 Å or more, to under 3.6 Å, are 1 Bi–O from 2.86 to 2.28 Å and 2 O–O from 4.28 to 3.46 Å.", "A learned potential (PET-OMat) gave DFT its first guesses, and found no other low minimum by pushing the atoms around this vacancy. From the undistorted crystal, DFT reached the same energy. Also relaxed: O3, 0.14 eV higher (its largest move is O's 0.49 Å and its shortest new contact is Bi–O at 2.35 Å); O2, 0.95 eV higher (its largest move is O's 0.18 Å); O1, 1.05 eV higher (its largest move is Cr's 0.13 Å). Part of that comparison is only on the relaxation's coarser k-points.", "The remaining notes are on the crystal's structure and ground state.", "The magnetic order is undecided, since the lowest states are too close to rank with confidence.", "The ground state's Fermi level lies about 0.3 eV below a gap of about 1.6 eV, with 2 holes between them for every 26 atoms.", "The crystal comes out as a metal with its U, which suits insulators: a U favours moments, and an order of charges or orbitals that would open a gap can be missed."]}, "run_times": {"this_property": ["The learned potential PET-OMat, relaxations of a supercell with a vacancy (77 atoms, 4 defect positions): 2.1 min on 16 vCPUs (AMD EPYC).", "r²SCAN+U relaxation in a fixed cell, 7 runs (3×3×3 k-mesh, spin-polarised): from 1.9 min (77 atoms, 6 steps) to 6.9 min (77 atoms, 7 steps) on 16 vCPUs, summing to 32 min.", "r²SCAN+U single point, 7 runs (spin-polarised): from 47 s (26 atoms, 540 k-points) to 11 min (77 atoms, 180 k-points) on 16 vCPUs, summing to 32 min.", "r²SCAN+U single point (26 atoms, 81 k-points, spin-polarised): 1.7 min on 4 vCPUs (Intel Xeon).", "Together these used 17 vCPU-hours.", "Its runs, timed or not, include those on the perfect crystal, but not any shared ones behind its element's energy."]}}